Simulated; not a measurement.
{"step": "ZrCp2Cl* → ZrCp2* + Cl*", "abbreviations": {"Cp": "cyclopentadienyl, C5H5"}, "face": "D0₂₃-ZrAl₃(110)", "about": "Part of a network of reactions for the thermal atomic layer deposition of ZrAl3 on itself. The slab was cut from the crystal at rev-vdW-DF2's lattice (a = 4.007, c = 17.296 Å), and is 8.6 Å thick, with its lowest 57% of atoms held and Al outermost. In rev-vdW-DF2 it had the lowest surface energy of 26 endings of 5 low-index faces that aren't polar, each in its smallest cell, at chemical potentials midway between those of the film's equilibria with its two neighbouring solids. In rev-vdW-DF2's tests of this slab with Cl, CO and an adatom, a finer k-mesh than the energies' moved an energy of adsorption by up to 0.03 eV (1.9%), a wider cell (where the site was the same) by 0.01 eV (0.7%), and more held layers by 0.05 eV (3.6%), where the percentages are of those energies' mean size. The film is taken to be this form of the crystal, though it may grow in another, or be amorphous.", "method": "Plane-wave PAW DFT in our DFT code. rev-vdW-DF2 made the structures and vibrations, from starts that learned potentials proposed, and r²SCAN+rVV10, optB88-vdW and RPBE are single points on those structures. optB88-vdW is close kin to rev-vdW-DF2, so their agreement shows little, and RPBE has no dispersion, so it binds large fragments too weakly. A star marks what is adsorbed. Each fragment is alone in its cell on a clean face, where a film that grows is crowded and rough. Energies are electronic, with no zero-point energy unless they say so. The slab is Al110Zr30, with its lowest 80 atoms held, in a cell of 2.45 nm² by 27.5 Å, with a dipole correction. Its k-mesh is 2×2 shifted for structures and 2×2 shifted for energies, which are extrapolated from a Gaussian smearing of 0.2 eV. Each energy had a search for lower electronic states. rev-vdW-DF2's also tested for a magnet, and the other methods have spin only where it found one. Wavenumbers are with the slab held still, so by the reduced mass the stretch of a bond to one of its atoms is too low, by up to about half where that atom is much the lighter. Reactants and products are each at their lowest found, and apart, from runs that aren't among those timed here. Atoms count as bonded within 1.22 times the sum of their covalent radii plus 0.1 Å, and hollows of different stacking aren't told apart.", "search": "The learned potential PET-MAD began 18 scans and 40 guesses with the bonds half made, and refined the lowest, which it also tried at 24 other places. Another learned potential climbed from 32 copies of the lowest tops. A second search began from a low pose of ZrCp2Cl* that DFT had relaxed, and DFT also tried pulling that apart. DFT tried 4 of the lowest paths, and a lower one may exist. Moves between sites and conformers are taken to be faster than the step. One calculator jumped between all these structures, which is the likely cause of any warning on its trajectory's energy.", "known_errors": ["Against 15 barriers of small molecules on Ru, Rh, Ir and NiAl, derived from measurements (three are those of functionals that match molecular beams, one of them RPBE), the mean absolute error was 0.41 eV (46% of the mean size) in rev-vdW-DF2, 0.50 (55%) in r²SCAN+rVV10, 0.35 (39%) in optB88-vdW and 0.16 (18%) in RPBE. On average rev-vdW-DF2 put the 7 from the gas 0.56 eV (77%) too low, the 5 splittings on the surface 0.29 eV (31%) too low and the 3 recombinations 0.28 eV (22%) too high. In rev-vdW-DF2, 29 differences between them of over 0.2 eV (0.87 on average) were 58% off, and 86% had the right sign. So rev-vdW-DF2 missed our pass mark (0.2 eV and 25%, with differences under 50% off and 85% right in sign). RPBE met it. Trends between faces are barely tested. No measured case had a halogen, a precursor or a large ligand, or was on Mo or a silicide.", "In all 26 whole reactions that were checked against tabulated enthalpies (of metal halides, carbonyls and RuO₄), all four methods put the way from the gaseous precursor to the film too far uphill, by a mean 1.6 to 1.9 eV a molecule (47% to 57% of the mean size). Their spread doesn't show this error, and how it's shared among the steps is unknown.", "A random 162 steps were searched again on PET-MAD alone, about three times as hard and from another seed. In rev-vdW-DF2 its top was over 0.1 eV lower (about 14% of a typical barrier) in 24, and that much higher in 11. Only 10 of the lower ones were converged saddles that lead to the products, and those were at most 0.5 eV lower.", "As a test of the program alone, VASP made r²SCAN+rVV10 single points on the same structures for 1099 steps of smaller fragments without spin. Its barriers differed from our DFT code's by a mean 0.004 eV (0.6% of their mean size), and by at most 0.03."], "outcome": "The top is a saddle that was converged on DFT's forces, with a negative curvature along its mode. DFT relaxations from its two sides gave the structures before and after it. Those could stop at 0.05 eV/Å, so either may be a shelf and no true minimum.", "top_above_the_reactants_eV": {"rev-vdW-DF2": 0.81, "r²SCAN+rVV10": 0.8, "optB88-vdW": 0.89, "RPBE": 1.09, "range": "0.29 eV, 32% of their mean size (0.09 eV without RPBE)"}, "reaction_energy_eV": {"rev-vdW-DF2": 0.09, "r²SCAN+rVV10": 0.05, "optB88-vdW": 0.22, "RPBE": 0.33, "range": "0.28 eV, 162% of their mean size (0.17 eV without RPBE)", "signs": "agree"}, "rates": {"about": "By transition-state theory, at kT/h over the highest in free energy of the top and the two sides, with no tunnelling, diffusion or count of equivalent paths. Where two fragments meet, a constant is per site, and is to be multiplied by both coverages. The adsorbate's atoms vibrate harmonically on a rigid slab, with imaginary modes and those under 50 cm⁻¹ raised to that, which understates the entropy of what is loosely bound.", "°C": [200, 300, 400], "forward": {"rev-vdW-DF2_zero_point_change_to_the_top_eV": -0.04, "rev-vdW-DF2_prefactor_over_the_top_at_300_°C_per_s": "1.7e+12", "log10_rate_constant_per_s": {"rev-vdW-DF2": [4.0, 5.5, 6.5], "r²SCAN+rVV10": [4.1, 5.6, 6.6], "optB88-vdW": [3.1, 4.7, 5.9], "RPBE": [1.1, 3.0, 4.4], "range": [3.0, 2.6, 2.2], "range_without_RPBE": [1.0, 0.9, 0.7]}}, "backward": {"rev-vdW-DF2_zero_point_change_to_the_top_eV": 0.03, "rev-vdW-DF2_prefactor_over_the_top_at_300_°C_per_s": "2.1e+12", "log10_rate_constant_per_s": {"rev-vdW-DF2": [4.3, 5.7, 6.7], "r²SCAN+rVV10": [4.1, 5.5, 6.5], "optB88-vdW": [4.9, 6.2, 7.1], "RPBE": [4.0, 5.4, 6.4], "range": [0.9, 0.8, 0.7], "range_without_RPBE": [0.8, 0.7, 0.6]}}}, "in_rev-vdW-DF2": {"apart": {"ZrCp2Cl*": "Zr to 1 Al; Cl to 1 Al", "ZrCp2*": "Zr to 5 Al; C to 1 Al", "Cl*": "Cl to 2 Al"}, "along_the_path": {"before": {"eV_against_the_top_on_the_structures_mesh": -0.42, "parting_Zr1–Cl22_Å": 2.7, "bonded": "Zr to 2 Al; Cl to 1 Al"}, "top": {"eV_against_the_top_on_the_structures_mesh": 0.0, "parting_Zr1–Cl22_Å": 3.62, "bonded": "Zr to 2 Al and 1 Zr; C to 1 Al; Cl to 1 Al"}, "after": {"eV_against_the_top_on_the_structures_mesh": -0.15, "parting_Zr1–Cl22_Å": 4.16, "bonded": "Zr to 4 Al and 1 Zr; C to 1 Al (×2); Cl to 2 Al"}}, "at_the_top": {"bonds_to_the_slab_Å": {"Zr1–Al(s)": [2.93, 3.31], "Zr1–Zr(s)": [3.6], "C10–Al(s)": [2.42], "Cl22–Al(s)": [2.28]}, "own_bonds_Å": {"Zr1–C2": 2.55, "Zr1–C4": 2.52, "C2–C4": 1.41, "Zr1–C6": 2.52, "C4–C6": 1.43, "Zr1–C8": 2.6, "C6–C8": 1.41, "Zr1–C10": 2.61, "C2–C10": 1.44, "C8–C10": 1.43, "Zr1–C12": 2.58, "Zr1–C14": 2.57, "C12–C14": 1.43, "Zr1–C16": 2.53, "C14–C16": 1.43, "Zr1–C18": 2.56, "C16–C18": 1.41, "Zr1–C20": 2.55, "C12–C20": 1.41, "C18–C20": 1.42}, "bader_charge_e": -0.64, "bader_charges_e": {"Zr1": 1.47, "C2": -0.16, "C4": -0.13, "C6": -0.14, "C8": -0.13, "C10": -0.36, "C12": -0.14, "C14": -0.28, "C16": -0.15, "C18": -0.11, "C20": -0.14, "Cl22": -0.85}, "work_function_eV": {"clean": 4.21, "with_it": 3.76}, "d_band_centre_of_the_bonded_atoms_when_clean_eV": 1.24, "largest_move_of_a_slab_atom_Å": 0.32, "wavenumbers_cm-1": "69i 38 52 57 70 83 89 109 117 136 189 219 233 236 260 273 297 300 576 581 583 586 761 770 781 783 793 798 821 823 831 844 878 889 896 908 973 976 995 1013 1040 1046 1058 1066 1113 1119 1226 1232 1335 1340 1365 1374 1405 1411 1426 1427 2934 2963 3100 3123 3133 3137 3141 3147 3157 3163", "structure_Å": "Zr1 0.00 0.00 2.06; C2 -1.72 -1.75 2.78; H3 -1.65 -2.80 2.53; C4 -1.26 -1.11 3.94; H5 -0.70 -1.59 4.74; C6 -1.68 0.26 3.92; H7 -1.46 1.02 4.67; C8 -2.46 0.46 2.77; H9 -2.93 1.39 2.46; C10 -2.49 -0.78 2.05; H11 -3.31 -1.07 1.38; C12 2.49 -0.56 2.45; H13 3.04 -1.17 1.73; C14 2.39 0.87 2.44; H15 3.08 1.56 1.94; C16 1.60 1.26 3.57; H17 1.37 2.29 3.85; C18 1.28 0.09 4.28; H19 0.73 0.07 5.22; C20 1.78 -1.03 3.57; H21 1.67 -2.08 3.85; Cl22 -0.78 3.53 2.17; Zr(s) 0.12 0.64 -1.47; Al(s) 0.25 -2.05 -0.02; Al(s) -2.23 -0.48 -0.33; Al(s) 0.06 3.11 0.10"}}, "notes": ["Whatever has over nine atoms other than H is in a wider cell than the rest. Each energy is taken against its own cell's clean slab."], "run_times": ["a search for a fragment's poses with the learned potential PET-MAD (162 atoms): 1,431 s on 16 vCPUs (Intel Xeon).", "a search for a step's saddles with the learned potential PET-MAD, 2 runs (162 atoms): 1,277 to 1,868 s each on 16 vCPUs (AMD EPYC).", "rev-vdW-DF2 search for a saddle and its ends in our DFT code, with the learned potential PET-MAD choosing the steps, 4 runs (162 atoms): 1,381 to 4,556 s each on 16 vCPUs (AMD EPYC).", "rev-vdW-DF2 relaxation of a slab in our DFT code (140 atoms): 65 s on 16 vCPUs (AMD EPYC).", "rev-vdW-DF2 single point on a slab in our DFT code, with a search for lower electronic states, 3 runs (140 to 162 atoms): 54 to 394 s each on 16 vCPUs (AMD EPYC, Intel Xeon).", "r²SCAN+rVV10 single point on a slab in our DFT code, with a search for lower electronic states, 2 runs (140 to 162 atoms): 318 to 353 s each on 16 vCPUs (AMD EPYC, Intel Xeon).", "optB88-vdW single point on a slab in our DFT code, with a search for lower electronic states, 2 runs (140 to 162 atoms): 78 to 87 s each on 16 vCPUs (AMD EPYC, Intel Xeon).", "RPBE single point on a slab in our DFT code, with a search for lower electronic states, 2 runs (140 to 162 atoms): 33 to 58 s each on 16 vCPUs (AMD EPYC).", "searches for saddles and their ends with a learned potential, and not DFT (162 atoms): 31 s on one shared H100.", "rev-vdW-DF2 force constants of an adsorbate by finite differences in our DFT code, 4 runs (162 atoms): 1,102 to 3,084 s each on 16 vCPUs (AMD EPYC, Intel Xeon)."]}